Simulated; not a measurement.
{"material": "amorphous Si₃N₄", "defect": "interstitial Co", "method": "These results are calculated by density functional theory, in the hybrid HSE06 unless a key names another functional. The film is modelled by 6 periodic cells, with no surface, which were chosen from 32 for a low energy, a wide gap and few dangling bonds. First learned NEP potentials quenched them from the melt at about 20 K/ps and a chosen density, with springs against gas molecules, and the learned PET-MAD-S 1.6 annealed those. r²SCAN then aged each by keeping whichever of over 100 local disturbances lowered it, and r²SCAN+rVV10 relaxed it to zero stress. Plain r²SCAN then relaxed its atoms once more. Each site is a random hollow of a cell. The film only relaxes about the defect, and isn't melted or annealed with it, so an impurity that was there during growth may be bonded otherwise. The search can move the defect by a bond or more, and to another place at each charge. Our plane-wave PAW DFT code relaxed each charge at fixed volume and spin, first in r²SCAN (500 eV) from distorted starts and from the neighbouring charges' structures, and then in HSE06 (450 eV) from the best of those, at Γ. Spin–orbit coupling and zero-point motion are left out. Charged cells have Kumagai and Oba's correction, and vertical levels that of Gake et al., both in our own code, with the film's dielectric constants from perturbation theory in r²SCAN, at Γ in one to three of its cells.", "known_error": "In our tests, mostly on vacancies, H and main-group guests in oxides and nitrides, a site's thermodynamic level in HSE06 moved by 0.05 eV in VASP at the same structures (root mean square), by 0.2 in a cell four times as large, and by 0.2 with 60% more starts, which moved a mean of six sites by 0.1. Most hardly moved, and a few by 1 eV or more. Those starts moved HSE06's vertical levels by 0.4 eV, and formation energies in both HSE06 and r²SCAN by 0.2, apart from two sites in Si₃N₄. Where we compared them, HSE06's gaps of such cells lay from about 1.5 eV under measured ones (SiO₂ and AlN) to about 1 over (Nb₂O₅), so whether a level near an edge is in a real film's gap isn't settled.", "check_against_measurements": "We found no measured level of an identified defect in an amorphous nitride. In HSE06, eleven vertical levels in amorphous oxides were 0.9 eV from measured absorption, photoemission and detrapping energies (root mean square), which misses our bar of 0.6, though an absorption also has the attraction that these leave out. The error in a change was 1.2 eV, against 2.1 for predicting none. HSE06's thermodynamic levels in two silicate glasses failed against redox potentials in melts: under 80% of pairs were in order, and changes were worse than predicting none. A melt compensates each charge and these cells don't, and the errors follow the defect's charge, by about 1 eV for each unit.", "definitions": "A level is the Fermi level at which two relaxed charges are equal in energy, whatever barrier lies between them. A vertical level keeps the atoms of its first charge, and has no attraction between electron and hole. Each method's edges are its own highest filled and lowest empty levels of the same cell with nothing added. They can be tail states, and they and the film's own traps can lie on the miscoordinated atoms that a fast quench leaves. U is the level at which a charge gains an electron less that at which it loses one. It is given only at sites where every carrier is on or beside the defect, and the spin on the Co changes in both steps with no bond between anions made or broken, so its mean needn't be the difference of the mean levels. A carrier counts as spread if under about half of it lies in a sphere of 15 atoms' volume. So small a cell can't hold a shallow, hydrogen-like state. A state with no unpaired electron is spin-restricted. Each method has its own state of each charge, which is the lowest that it found, except that one with a spread carrier has to be 0.7 eV lower to count, and one with a carrier trapped elsewhere 0.5 eV. Charges that weren't tried can be lower, as the film itself can trap further carriers. A bond is any contact within 0.45 Å of the covalent radii's sum that no third atom bridges at over 80°. Formation energies have the Fermi level at the method's own valence edge, and exchange atoms with fcc Co. They leave out what the glass itself gained, where undoing the defect shows a gain. If the Co held all the change, its formal valence would be the charge. An atom's spin or share is that in its Voronoi cell.", "charges_tried": ["+3", "+2", "+1", "0"], "charges_left_out_as_too_large_for_the_cell": ["+4"], "site": "6 of 6", "place_angstrom": [10.57, 6.5, 8.18], "the_host_cells_atoms_by_number_of_bonds_in_r2scan": {"N": {"2": 1, "3": 60, "4": 3}, "Si": {"4": 46, "5": 2}}, "structure_before_relaxing_made_from_the_r2scan_host": {"lattice_angstrom": [[10.866, -0.088, 0.295], [-0.088, 10.494, 0.04], [0.295, 0.04, 10.724]], "positions_angstrom": {"N1": [0.56, 8.47, 8.02], "N2": [6.77, 1.31, 4.65], "N3": [5.46, 4.02, 6.15], "N4": [11.08, 0.32, 6.67], "N5": [6.6, 5.44, 7.87], "N6": [0.58, 2.93, 6.94], "N7": [1.44, 10.17, 0.39], "N8": [7.88, 6.0, 10.3], "N9": [8.5, 2.17, 2.71], "N10": [9.16, 0.1, 4.57], "N11": [7.4, 5.54, 5.11], "N12": [8.8, 4.0, 6.97], "N13": [10.14, 1.67, 0.5], "N14": [2.56, 9.46, 6.2], "N15": [0.53, 8.18, 5.36], "N16": [10.78, 8.97, 2.85], "N17": [2.85, 3.93, 5.92], "N18": [7.27, 5.29, 2.46], "N19": [3.77, 9.6, 8.88], "N20": [6.74, 8.08, 8.52], "N21": [9.9, 2.83, 4.82], "N22": [2.49, 5.02, 10.79], "N23": [3.82, 8.86, 0.98], "N24": [2.73, 0.16, 2.77], "N25": [8.17, 10.1, 2.03], "N26": [4.64, 6.51, 2.17], "N27": [5.17, 9.72, 3.69], "N28": [9.37, 2.07, 8.68], "N29": [5.74, 4.02, 1.01], "N30": [5.74, 1.39, 2.04], "N31": [5.2, 10.49, 7.02], "N32": [3.22, 2.82, 1.86], "N33": [2.08, 2.42, 10.16], "N34": [2.97, 1.57, 7.5], "N35": [4.16, 4.04, 8.75], "N36": [0.48, 3.46, 2.01], "N37": [10.99, 0.88, 2.86], "N38": [0.36, 0.39, 8.91], "N39": [8.87, 3.8, 0.54], "N40": [10.94, 6.4, 10.22], "N41": [3.0, 8.14, 3.52], "N42": [2.31, 6.0, 8.01], "N43": [2.71, 6.46, 5.18], "N44": [4.73, 4.79, 3.91], "N45": [5.19, 7.09, 4.96], "N46": [8.89, 6.88, 6.83], "N47": [2.33, 7.55, 10.11], "N48": [9.02, 7.32, 1.6], "N49": [9.65, 6.61, 4.09], "N50": [7.03, 9.1, 5.88], "N51": [7.68, 1.71, 10.8], "N52": [6.64, 2.66, 8.36], "N53": [9.05, 9.47, 7.54], "N54": [0.88, 6.53, 1.98], "N55": [0.31, 5.39, 5.89], "N56": [9.08, 8.6, 9.98], "N57": [6.46, 8.27, 0.68], "N58": [6.57, 10.36, 9.38], "N59": [4.82, 1.87, 10.21], "N60": [4.96, 6.52, 9.99], "N61": [7.26, 7.85, 3.43], "N62": [4.25, 1.96, 4.33], "N63": [1.7, 2.18, 4.42], "N64": [8.2, 1.24, 6.52], "Si65": [0.89, 9.34, 6.56], "Si66": [2.95, 9.13, 10.43], "Si67": [10.32, 6.74, 5.67], "Si68": [1.88, 3.47, 0.88], "Si69": [6.73, 0.32, 6.06], "Si70": [2.07, 5.41, 6.33], "Si71": [3.76, 9.37, 2.68], "Si72": [5.75, 5.49, 5.22], "Si73": [10.85, 1.45, 8.01], "Si74": [4.27, 3.53, 5.05], "Si75": [6.41, 1.53, 9.67], "Si76": [9.79, 2.87, 1.7], "Si77": [5.62, 3.99, 7.84], "Si78": [1.17, 6.35, 0.41], "Si79": [3.48, 2.45, 9.13], "Si80": [1.11, 10.22, 2.11], "Si81": [9.62, 10.22, 3.07], "Si82": [3.46, 5.54, 9.41], "Si83": [9.39, 6.96, 10.65], "Si84": [1.24, 7.14, 8.8], "Si85": [5.44, 9.52, 8.44], "Si86": [6.53, 6.42, 9.26], "Si87": [8.01, 6.3, 3.68], "Si88": [8.48, 1.75, 4.43], "Si89": [5.54, 5.07, 2.37], "Si90": [2.92, 1.78, 3.28], "Si91": [7.44, 4.7, 0.83], "Si92": [7.69, 8.43, 1.91], "Si93": [6.12, 8.46, 4.52], "Si94": [4.84, 7.47, 0.77], "Si95": [11.19, 2.34, 3.77], "Si96": [7.95, 5.44, 6.74], "Si97": [9.18, 2.37, 10.31], "Si98": [10.43, 7.3, 2.68], "Si99": [4.79, 2.54, 1.08], "Si100": [10.35, 3.78, 6.24], "Si101": [3.87, 6.66, 3.83], "Si102": [8.17, 2.56, 7.61], "Si103": [7.41, 8.99, 9.97], "Si104": [7.93, 8.29, 7.11], "Si105": [7.45, 1.14, 1.7], "Si106": [10.16, 9.35, 8.9], "Si107": [2.25, 8.09, 5.03], "Si108": [3.48, 10.44, 7.3], "Si109": [5.49, 0.96, 3.66], "Si110": [2.04, 2.47, 6.17], "Si111": [0.99, 1.05, 10.33], "Si112": [9.46, 0.06, 6.2], "Co113": [10.57, 6.5, 8.18]}}, "gap_in_hse06_ev": 3.91, "gap_in_r2scan_ev": 3.02, "levels": [{"charges": "+3/+2", "above_valence_edge_in_hse06_ev": -0.48, "below_conduction_edge_in_hse06_ev": 4.39, "above_valence_edge_in_r2scan_ev": -0.92, "notes_on_hse06": ["Here it lies below the valence edge, so charge +3 is at best metastable.", "Here a carrier lies mainly on the film's atoms beyond the defect's first neighbours at charge +3, in a trap that the film has anyway or that the defect made."]}, {"charges": "+2/+1", "above_valence_edge_in_hse06_ev": 0.94, "below_conduction_edge_in_hse06_ev": 2.97, "above_valence_edge_in_r2scan_ev": 0.19}, {"charges": "+1/0", "above_valence_edge_in_hse06_ev": 2.8, "below_conduction_edge_in_hse06_ev": 1.11, "above_valence_edge_in_r2scan_ev": 1.89}], "vertical_levels": [{"from_charge": "+2", "to_charge": "+1", "above_valence_edge_in_hse06_ev": 1.72, "below_conduction_edge_in_hse06_ev": 2.19}, {"from_charge": "+1", "to_charge": "+2", "above_valence_edge_in_hse06_ev": 0.12, "below_conduction_edge_in_hse06_ev": 3.79}, {"from_charge": "0", "to_charge": "+1", "above_valence_edge_in_hse06_ev": 1.61, "below_conduction_edge_in_hse06_ev": 2.3}], "u_by_charge_in_hse06_ev": {"+1": 1.86}, "states_in_hse06": [{"charge": "+3", "unpaired_electrons": 4, "carriers": "some trapped elsewhere in the film", "formation_energy_in_r2scan_ev": 1.61, "correction_included_in_hse06_ev": 2.48, "bonds_of_the_added_Co": "N at 2.09, N at 2.14, N at 2.36, N at 2.39 Å", "atoms_with_most_spin": [{"atom": "Co113", "spin": 2.74}, {"atom": "N54", "spin": 0.77, "from_the_added_atom_angstrom": 4.7, "bonds": "Si at 1.67, Si at 1.69 Å"}], "other_minima": [{"uncorrected_energy_over_this_in_hse06_ev": 0.0, "unpaired_electrons": 2}], "unpaired_electrons_tried_in_either_method": [0, 2, 4], "starts": {"HSE06": 4, "r²SCAN": 22}, "largest_force_ev_per_angstrom": 0.021, "relaxed_positions_of_atoms_that_moved_over_0.15_angstrom": {"N12": [8.89, 4.1, 7.18], "N40": [10.86, 6.25, 10.11], "N47": [2.16, 7.64, 10.17], "Si97": [9.15, 2.19, 10.34], "Co113": [9.78, 4.66, 9.3]}}, {"charge": "+2", "unpaired_electrons": 3, "carriers": "on or beside the defect", "lowest_of_the_charges_tried_at_fermi_levels": "below 0.94 eV", "formation_energy_in_r2scan_ev": 0.69, "correction_included_in_hse06_ev": 1.27, "bonds_of_the_added_Co": "N at 2.05, N at 2.14, N at 2.38, N at 2.41 Å", "atoms_with_most_spin": [{"atom": "Co113", "spin": 2.73}], "unpaired_electrons_tried_in_either_method": [1, 3], "starts": {"HSE06": 2, "r²SCAN": 24}, "largest_force_ev_per_angstrom": 0.017, "relaxed_positions_of_atoms_that_moved_over_0.15_angstrom": {"N12": [8.89, 4.1, 7.16], "N40": [10.85, 6.27, 10.08], "Si97": [9.16, 2.19, 10.34], "Co113": [9.8, 4.69, 9.31]}}, {"charge": "+1", "unpaired_electrons": 2, "carriers": "on or beside the defect", "lowest_of_the_charges_tried_at_fermi_levels": "above 0.94 eV and below 2.80 eV", "formation_energy_in_r2scan_ev": 0.88, "correction_included_in_hse06_ev": 0.42, "bonds_of_the_added_Co": "N at 2.15, N at 2.26, N at 2.29, N at 2.37 Å", "atoms_with_most_spin": [{"atom": "Co113", "spin": 1.96}], "unpaired_electrons_tried_in_either_method": [0, 2, 4], "starts": {"HSE06": 2, "r²SCAN": 17}, "largest_force_ev_per_angstrom": 0.029, "relaxed_positions_of_atoms_that_moved_over_0.15_angstrom": {"N12": [8.87, 4.06, 7.14], "Co113": [9.62, 4.89, 9.23]}}, {"charge": "0", "unpaired_electrons": 1, "carriers": "on or beside the defect", "lowest_of_the_charges_tried_at_fermi_levels": "above 2.80 eV", "formation_energy_in_r2scan_ev": 2.77, "bonds_of_the_added_Co": "N at 2.06, Si at 2.21, N at 2.27, N at 2.31 Å", "atoms_with_most_spin": [{"atom": "Co113", "spin": 1.51}, {"atom": "Si97", "spin": -0.21, "from_the_added_atom_angstrom": 2.2, "bonds": "N at 1.74, N at 1.74, N at 1.75, N at 1.96, Co at 2.21 Å"}], "other_minima": [{"uncorrected_energy_over_this_in_hse06_ev": -0.16, "unpaired_electrons": 3, "carriers": "some trapped elsewhere in the film"}], "unpaired_electrons_tried_in_either_method": [1, 3], "starts": {"HSE06": 2, "r²SCAN": 19}, "largest_force_ev_per_angstrom": 0.016, "relaxed_positions_of_atoms_that_moved_over_0.15_angstrom": {"N12": [8.89, 4.04, 7.15], "N28": [9.33, 1.72, 8.61], "N39": [8.95, 3.97, 0.71], "Si97": [9.18, 2.52, 10.16], "Co113": [9.51, 4.6, 9.48]}}]}